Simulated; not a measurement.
{"formula": "Fr2PtH4", "space_group": "I4/mmm", "property": "refractive index and optical absorption", "method": {"name": "r²SCAN with spin–orbit coupling, by independent particles, with the shift that would give HSE06's gap without the coupling, and without excitons, local fields or phonons", "program": "dft", "known_error": "In our tests it missed 15 measured gaps of compounds of Tl, Pb or Bi by 0.4 eV on average, mostly too low, and eight refractive indices were 4% too high."}, "notes": ["Each transition is smeared by 0.1 eV, which limits how well an onset is placed.", "The onsets share the error of HSE06's gap. In our tests on nine compounds of Pd, Pt or Ir without moments, none an oxide, fluoride or chloride, HSE06 missed the measured gap by 0.3 eV on average, either way.", "The remaining notes are on the crystal's structure and ground state.", "Nearly all the compounds of Fr from which the hull is built are copies of like elements' compounds, so a missing competing phase is likelier than usual.", "The gap in r²SCAN+rVV10 is typically 20 to 30% too narrow, by our tests.", "With spin–orbit coupling a gap in r²SCAN+rVV10 is usually too narrow, so it needn't be nearer the real one than the gap without."], "structure": {"cell": {"a": 6.221, "c": 8.878}, "sites": [["Fr", "4d", 0, 0.5, 0.25], ["Pt", "2a", 0, 0, 0], ["H", "8h", 0.1875, 0.1875, 0]], "relaxed_in": "r²SCAN+rVV10", "starting_structure": "a guess, made by putting other elements into another crystal's structure, with its cell estimated from like compounds, by learned potentials and a fit to DFT's volumes"}, "values": {"refractive_index_at_long_wavelengths": 1.83, "electronic_permittivity": 3.36, "refractive_index_at_589_nm": 1.9, "refractive_index_at_589_nm_by_polarisation": {"across c": 1.89, "along c": 1.92}, "birefringence_at_long_wavelengths": 0.005, "birefringence_at_589_nm": 0.036, "abbe_number": 15, "onset_of_direct_absorption_at_1_per_μm_eV": 3.09, "onset_above_band_gap_eV": 0.15, "onset_of_direct_absorption_at_10_per_μm_eV": 4.11, "direct_absorption_at_589_nm_per_μm": 0, "efficiency_of_an_ideal_solar_cell_0.5_μm_thick_by_direct_absorption_percent": 3.2}, "ground_state": {"method": "r²SCAN+rVV10", "program": "dft", "energy_above_hull_meV_per_atom": 6, "magnetic_order": "none"}, "notes_on_the_results": {"notes": ["Every transition is moved up by 0.65 eV, which without the coupling would make the least direct gap 3.47 eV, as in HSE06. The coupling narrows r²SCAN's least direct gap by 0.38 eV, to 2.44 eV, which the shift makes 3.09 eV. It narrows r²SCAN's band gap by 0.26 eV, and the same change turns the 3.20 eV in HSE06 into 2.94 eV.", "The polarisations' onsets lie close together: their spread, from where one reaches 1 per μm to where all do, is 0.08 eV.", "Up to 10 eV, the mean ε₂, smoothed by 0.1 eV, has peaks of 2.5 at 5.9 eV and 2.4 at 7.6 eV.", "Sunlight (AM1.5G) offers 2.2 mA/cm² above the band gap of 2.94 eV, of which a film 500 nm thick on a mirror, with no reflection at its front, absorbs 1.3 by direct transitions. With only the radiative loss of a perfect absorber with that gap, a film's efficiency would be 3.2%.", "Without the coupling, by the same functional and shift, absorption would reach 1 per μm at 3.47 eV, which is 0.27 eV above its band gap of 3.20 eV; the spread between polarisations would be 0.10 eV; the index at 589 nm would be 1.88; the Abbe number would be 17.7; a film's efficiency would be 1.2%.", "The remaining notes are on the crystal's structure and ground state.", "The crystal lies 6 meV per atom above another structure of this formula, one built by analogy with a form of Cs₂PtH₄, in space group P4_2/mnm."]}, "run_times": {"this_property": ["r²SCAN single point, 2 runs (7 atoms): 5 s (75 k-points) and 9 s (6×6×6 k-mesh) on 4 vCPUs (Intel Xeon).", "r²SCAN single point with band energies, 3 runs (7 atoms, 75 k-points): from 7 s (bands at 25 k-points) to 10 s (bands at 61 k-points) on 4 vCPUs (Intel Xeon), summing to 24 s.", "HSE06 single point with band energies (7 atoms, 75 k-points, bands at 6 k-points): 15 s on 16 vCPUs (Intel Xeon).", "r²SCAN+SOC single point with band energies (7 atoms, 75 k-points, with a search for the band edges over many further k-points): 45 s on 16 vCPUs (Intel Xeon).", "r²SCAN+SOC single point with independent-particle optics (7 atoms, 5×5×5 k-mesh, 25×25×25 k-mesh for the optics, 74 empty bands): 23 min on 32 vCPUs (Intel Xeon).", "r²SCAN single point with independent-particle optics (7 atoms, 5×5×5 k-mesh, 25×25×25 k-mesh for the optics, 37 empty bands): 3.1 min on 16 vCPUs (Intel Xeon).", "r²SCAN single point with independent-particle optics (7 atoms, 5×5×5 k-mesh, 37 empty bands, k·p interpolation between the k-points): 82 s on 4 vCPUs (Intel Xeon).", "Together these used 13 vCPU-hours."]}}